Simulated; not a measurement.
{"formula": "La3AgSiSe7", "space_group": "P6_3", "property": "point defect", "of": {"defect": "interstitial H"}, "method": {"name": "r²SCAN supercell at one k-point, searched from several starting structures in PBEsol, corrected for its size, and set against HSE06's band edges", "program": "VASP 6.6.1, with our DFT code for the band edges and the permittivity, and pydefect 0.10.1 for the correction", "known_error": "Hydrogen's levels were 0.07 eV from measured ones on average in eight semiconductors; formation energies were 0.5 eV off for Schottky and Frenkel pairs, nearly all in halides, and a like calculation of neutral oxygen vacancies was 0.8 eV off."}, "notes": ["Charges from +1 to −1 were calculated, in a supercell of 48 atoms whose images lie 10.9 Å apart. There, at one mean-value k-point, away from Γ, VASP relaxed eleven defect structures with PBEsol, and then, with r²SCAN, the best at each charge that the defect held. A relaxation stops, often at its first step in the second functional, once it is predicted to gain under 4 meV more in the first or 8 meV in the second, and that gain is counted. One that runs out of steps may have up to 50 meV left. The size correction (after Kumagai and Oba) uses a static permittivity of 15.5 to 16.1 by axis.", "H₂ is taken as no richer than at 1000 K and 1 bar, and all else is at 0 K.", "Only its likeliest places were calculated, so a lower one may have been missed. Only the nearest neighbours are listed, so longer bonds may be left out.", "The remaining notes are on the crystal's structure and ground state.", "r²SCAN puts Cu's and Ag's filled d levels too high, so such a compound's gap is typically 0.6 to 1.1 eV too narrow, and can close."], "caution": "Some of these results are doubtful; see the notes after them.", "structure": {"cell": {"a": 10.9, "c": 6.103}, "sites": [["Ag", "2a", 0, 0, 0], ["La", "6c", 0.1247, 0.3578, 0.4606], ["Si", "2b", "1/3", "2/3", 0.8696], ["Se", "2b", "1/3", "2/3", 0.2381], ["Se", "6c", 0.0916, 0.266, 0.9745], ["Se", "6c", 0.1125, 0.5884, 0.7249]], "relaxed_in": "r²SCAN", "starting_structure": "a measured one from the Crystallography Open Database"}, "values": {"host_band_gap_eV": 2.36, "stable_charges": [1, -1], "transition_levels": [{"charges": "+1/-1", "above_valence_band_eV": 1.14, "below_conduction_band_eV": 1.22}], "formation_energy_with_fermi_level_at_valence_band_top_eV": {"+1": 0.7, "-1": 2.98}, "formation_energy_with_fermi_level_in_mid_gap_eV": 1.8, "growth_for_these_energies": {"favours_the_defect": "most", "chemical_potentials_from_elements_at_0_K_eV": {"H": -0.71}, "in_equilibrium_with": ["H₂ gas at 1000 K and 1 bar"]}}, "ground_state": {"method": "r²SCAN", "program": "our DFT code", "energy_above_hull_meV_per_atom": 0, "magnetic_order": "none"}, "notes_on_the_results": {"notes": ["Aligned by the mean electrostatic potential, HSE06's valence-band top lies 0.27 eV below r²SCAN's, and its conduction-band bottom 0.13 eV above r²SCAN's, whose gap is 1.96 eV with the supercell's settings. Unless it is said below, a deep level stays put while those edges move, so its depth changes by that edge's shift.", "The level (+1/−1) takes more than one electron at once (negative U), and there the charge 0 lies 0.55 eV higher with its hole self-trapped (and its self-interaction taken out).", "At a charge of +1, it has 1 Se at 1.51 Å. At a charge of −1, it has 2 La at 2.20 Å.", "Much of the conduction-band bottom lies on La, whose 4f levels r²SCAN misplaces, so the defect's levels are less sure than usual.", "These further numbers aren't settled. The distortion that traps the hole costs 0.83 eV, so that its light would peak at 0.95 eV.", "With the Fermi level at the valence-band top, the formation energy is 2.39 eV at a charge of 0. By these runs that charge is never stable.", "The remaining notes are on the crystal's structure and ground state.", "Its volume ends 8% larger than in the measured structure from which it began, which is beyond the usual error."]}, "run_times": {"this_property": ["Our DFT code, r²SCAN single point (24 atoms, 36 k-points): 45 s on 4 vCPUs (Intel Xeon).", "Our DFT code, HSE06 single point with band energies (24 atoms, 36 k-points, bands at 2 k-points): 6.8 min on 32 vCPUs (Intel Xeon).", "Our DFT code, r²SCAN single point with band energies (24 atoms, 45 k-points, bands at 4 k-points): 52 s on 4 vCPUs (Intel Xeon).", "Our DFT code, r²SCAN DFPT Γ-point phonons, permittivity and Born charges with their ground state (24 atoms, 45 k-points, further k-points of its own for the field's response): 3.1 min on 16 vCPUs (AMD EPYC).", "pydefect, finite-size charge corrections, 20 runs: 2 to 4 s each on 4 vCPUs (AMD EPYC), summing to 49 s.", "Its runs, timed or not, include those on the perfect crystal, and any on an element, but not those behind its hull of competing phases."]}}